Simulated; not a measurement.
{"material": "amorphous SiO₂/largely crystalline HfO₂ with an oxide layer of 75% Lu and 25% Sn", "family": "dipole layers between amorphous silica and largely crystalline hafnia", "design": {"dopant": "Sn", "codopant": "Lu", "share": 75}, "added_cations_1e14_per_cm2": {"Lu": 5.44, "Sn": 1.81}, "method": "Learned potentials made this structure. NEP89 quenched the two films, and PET-MAD relaxed them, and then, with every mass set to 25 u, melted the middle of the stack at 5000 K, held it at 3200 K for 4.5 ps, cooled it to 1400 K in 9 ps and then to 100 K, and relaxed it. r²SCAN at 500 eV (PAW, Γ point, dipole correction) then relaxed it for up to 12 steps, towards 0.12 eV/Å. Atoms tagged 0 stayed where the potentials put them, and those tagged 2 moved as one body. The undoped stacks' and crystalline oxides' values were calculated beforehand in the DFT code, with the same PAW files. A threshold shift is the vacuum step of a blank, which is the same stack with a layer of HfO₂, less this stack's.", "check_against_measurements": "This method missed its check: for six elements, differences between mean shifts were 0.32 V off, where 0.25 was allowed and predicting no change gives 0.44. That supports a large change's direction, and not its size. The other quantities are unchecked. No measured shift was compared for Lu. No measured shift was compared for Sn.", "limits": "There is no silicon channel, gate metal or fixed charge, and the layer was put at the interface by hand. The potentials have no explicit long-range electrostatics. PET-MAD's energies favour large dipoles more than r²SCAN's do, so it probably exaggerates differences between layers. The slab's free faces can set its gap. The melt's height is fixed by an assumed volume for each oxide, which the added thickness mostly repeats.", "note": "This is one small glass. Its step scatters from glass to glass by 0.6 to 1.2 V, depending on the layer, so only the mean of many is a prediction. A state's shares are as the DFT code divides it among the atoms, and another division would give other shares.", "zero_of_the_shifts": "The blank only adds HfO₂ to HfO₂, which should shift nothing, yet its vacuum step lies 0.26 ± 0.05 V from that of the stack with no layer, for an unknown cause. So the zero of these shifts is unsure by about that much, and those from the blank were mostly more negative than the measured ones.", "threshold_shift_of_all_cells_V": {"mean": -0.332, "standard_error": 0.072, "cells": 120, "mean_from_the_stack_with_no_layer": -0.061}, "r2SCAN": {"vacuum_step_hafnia_less_silica_eV": -1.556, "slab_gap_eV": 3.39, "highest_filled_state_shares": {"O": 0.91, "Si": 0.01, "Hf": 0.03, "Lu": 0.04, "Sn": 0.0}, "lowest_empty_state_shares": {"O": 0.57, "Si": 0.0, "Hf": 0.17, "Lu": 0.02, "Sn": 0.24}, "threshold_shift_V": 0.788, "largest_force_left_eV_per_angstrom": 0.116, "dopants": {"Lu": {"effective_coordination_number": 5.41, "oxygen_bond_angstrom": 2.23, "share_of_its_oxygens_on_Si": 0.52, "share_of_its_oxygens_on_Hf": 0.48}, "Sn": {"effective_coordination_number": 5.52, "oxygen_bond_angstrom": 2.057, "share_of_its_oxygens_on_Si": 0.33, "share_of_its_oxygens_on_Hf": 0.56}}, "Si_O_Si_bridges": 41, "oxygens_on_one_Si": 14, "O_O_bonds": 0}, "structure_from_the_learned_potentials": {"cell_angstrom": [10.5, 10.5, 29.0], "elements": "O Si Si O O Si Si O O Si O O O O O O Si Si O O O O O Si O O O O O Si O O Si Si Si O O O O O Si O Si O O Si O Si O O O O O O Si Si Si O Si O Si O O O O O Si Si Si O O O O O Hf O O O O O Hf O Hf O Hf O O O O Hf O O O O O Hf O Hf Hf O Hf O O Hf Hf O O O O Hf O O Hf O O Hf Hf O Hf Hf O Hf Hf O O O Hf O O O O Hf O Hf O O Hf Hf O O O O O O O O Lu Sn Lu O Sn O Lu O O Lu Lu O O O O O Lu O O", "tags": "100010010110110111110011000011111010011100101100100110011100101100100111222212212121221211222221122221211212112212211212111111212112211222111111111111111111111111111", "positions_angstrom": [[0.885, 2.441, 10.75], [0.858, 0.258, 6.584], [0.683, 7.931, 6.236], [0.767, 7.976, 7.866], [7.159, 3.437, 13.893], [5.648, 7.048, 6.49], [1.409, 3.101, 6.649], [5.622, 6.78, 13.097], [6.904, 7.275, 5.438], [4.993, 3.059, 10.163], [0.088, 0.446, 12.126], [8.52, 2.298, 8.111], [5.467, 3.412, 11.655], [6.133, 1.862, 9.725], [2.857, 6.079, 7.956], [3.211, 8.702, 12.33], [0.829, 5.602, 12.253], [5.681, 3.298, 13.272], [9.62, 8.89, 12.891], [2.17, 8.894, 9.94], [10.346, 3.455, 6.391], [1.143, 9.414, 5.702], [2.884, 6.498, 14.583], [9.678, 9.768, 11.5], [4.306, 6.373, 5.835], [8.108, 4.556, 6.89], [7.948, 8.412, 7.523], [8.141, 2.042, 5.638], [8.186, 10.372, 11.247], [7.595, 2.58, 9.43], [5.311, 1.346, 16.262], [10.132, 5.069, 11.29], [7.108, 6.712, 12.563], [8.178, 8.204, 5.902], [6.83, 9.443, 11.085], [1.36, 10.481, 8.107], [1.685, 6.778, 5.708], [3.503, 2.285, 10.164], [6.442, 9.353, 9.509], [2.251, 1.71, 12.869], [8.206, 0.493, 6.192], [6.148, 6.028, 7.639], [5.578, 0.694, 14.798], [6.993, 0.261, 7.287], [10.127, 2.556, 13.333], [2.618, 7.841, 11.092], [1.627, 2.932, 8.236], [8.802, 3.104, 6.715], [10.166, 9.282, 10.018], [5.395, 8.51, 7.22], [6.852, 3.969, 9.141], [8.559, 3.164, 10.612], [3.641, 6.775, 10.385], [9.749, 0.4, 6.706], [2.838, 5.842, 6.362], [2.036, 3.032, 9.811], [8.674, 4.833, 10.684], [7.542, 5.376, 11.701], [6.639, 9.308, 7.955], [1.596, 1.596, 6.016], [0.772, 1.956, 12.32], [2.412, 4.269, 6.076], [7.352, 7.97, 11.55], [5.188, 1.724, 13.568], [9.667, 7.594, 5.713], [8.064, 9.692, 5.197], [3.329, 5.517, 9.418], [0.899, 9.18, 8.957], [7.376, 5.182, 8.207], [8.532, 5.687, 9.26], [7.203, 0.572, 14.822], [4.531, 4.429, 9.348], [4.486, 6.583, 21.992], [4.155, 8.332, 23.802], [3.007, 10.083, 23.377], [6.964, 4.833, 23.756], [8.442, 5.055, 19.032], [9.408, 8.336, 23.8], [7.007, 10.086, 21.797], [4.578, 4.186, 13.973], [0.343, 1.333, 22.27], [0.038, 5.908, 13.663], [5.6, 4.832, 22.278], [3.393, 6.257, 18.766], [3.01, 3.082, 23.374], [1.712, 4.838, 23.753], [8.179, 8.377, 18.804], [7.013, 6.577, 21.795], [5.291, 10.067, 18.326], [4.462, 8.112, 18.337], [4.483, 3.083, 21.984], [4.481, 10.086, 21.992], [9.734, 6.586, 21.987], [1.711, 1.333, 23.743], [9.408, 4.838, 23.803], [1.519, 10.099, 19.688], [0.453, 1.319, 20.164], [8.263, 6.583, 23.38], [5.598, 1.335, 22.281], [9.406, 1.329, 23.798], [8.261, 3.084, 23.385], [3.686, 8.532, 16.567], [1.758, 3.087, 21.79], [1.69, 2.914, 19.682], [4.357, 1.508, 18.155], [7.013, 3.084, 21.798], [3.607, 4.381, 16.471], [9.734, 3.087, 21.994], [0.898, 3.933, 15.458], [0.891, 2.144, 16.237], [9.727, 10.083, 21.982], [6.966, 8.333, 23.748], [9.832, 4.912, 17.569], [1.758, 10.08, 21.789], [1.762, 6.582, 21.79], [2.769, 4.638, 14.578], [7.092, 6.548, 19.591], [4.152, 1.338, 23.802], [1.682, 6.744, 19.697], [3.01, 6.582, 23.378], [5.926, 4.903, 20.095], [2.004, 9.643, 16.151], [4.603, 4.77, 18.02], [2.948, 1.005, 19.584], [0.947, 4.824, 20.127], [0.98, 8.263, 15.3], [0.348, 4.837, 22.275], [5.88, 8.244, 20.095], [1.714, 8.335, 23.747], [0.498, 3.199, 18.035], [3.516, 3.33, 18.975], [8.261, 10.082, 23.379], [6.964, 1.337, 23.757], [6.882, 10.18, 19.541], [0.483, 8.365, 20.231], [4.154, 4.829, 23.797], [0.347, 8.337, 22.272], [5.596, 8.334, 22.278], [9.038, 9.092, 15.702], [5.8, 1.359, 20.144], [2.909, 8.595, 19.484], [7.846, 1.146, 18.565], [9.403, 6.51, 16.283], [2.608, 1.154, 17.007], [0.724, 9.614, 17.78], [2.111, 4.644, 10.028], [7.482, 2.042, 16.545], [9.752, 7.566, 14.472], [3.788, 0.35, 12.439], [1.342, 7.005, 11.627], [9.69, 8.241, 17.436], [8.564, 3.966, 16.377], [9.083, 4.261, 14.266], [1.049, 0.485, 15.006], [0.341, 6.683, 18.226], [7.193, 3.079, 19.645], [4.243, 7.877, 14.077], [5.86, 6.556, 17.98], [8.086, 6.588, 13.869], [4.461, 10.051, 14.44], [5.917, 3.114, 17.949], [5.613, 10.062, 11.848], [9.421, 0.338, 14.336], [1.905, 4.516, 12.69], [9.507, 1.559, 16.073]]}, "structure_after_r2SCAN": {"cell_angstrom": [10.5, 10.5, 29.0], "elements": "O Si Si O O Si Si O O Si O O O O O O Si Si O O O O O Si O O O O O Si O O Si Si Si O O O O O Si O Si O O Si O Si O O O O O O Si Si Si O Si O Si O O O O O Si Si Si O O O O O Hf O O O O O Hf O Hf O Hf O O O O Hf O O O O O Hf O Hf Hf O Hf O O Hf Hf O O O O Hf O O Hf O O Hf Hf O Hf Hf O Hf Hf O O O Hf O O O O Hf O Hf O O Hf Hf O O O O O O O O Lu Sn Lu O Sn O Lu O O Lu Lu O O O O O Lu O O", "tags": "100010010110110111110011000011111010011100101100100110011100101100100111222212212121221211222221122221211212112212211212111111212112211222111111111111111111111111111", "positions_angstrom": [[0.866, 2.438, 10.686], [0.858, 0.258, 6.584], [0.683, 7.931, 6.236], [0.767, 7.976, 7.866], [7.046, 3.375, 14.015], [5.648, 7.048, 6.49], [1.409, 3.101, 6.649], [5.587, 6.79, 13.085], [6.904, 7.275, 5.438], [5.009, 3.087, 10.15], [0.027, 0.45, 12.014], [8.52, 2.298, 8.111], [5.515, 3.513, 11.614], [6.127, 1.865, 9.731], [2.857, 6.079, 7.956], [3.165, 8.731, 12.281], [0.793, 5.633, 12.2], [5.616, 3.316, 13.23], [9.61, 8.859, 12.806], [2.176, 8.926, 9.932], [10.346, 3.455, 6.391], [1.143, 9.414, 5.702], [2.784, 6.602, 14.301], [9.64, 9.741, 11.441], [4.306, 6.373, 5.835], [8.108, 4.556, 6.89], [7.948, 8.412, 7.523], [8.141, 2.042, 5.638], [8.132, 10.345, 11.258], [7.594, 2.576, 9.428], [5.07, 1.58, 16.07], [10.108, 5.091, 11.243], [7.068, 6.688, 12.546], [8.178, 8.204, 5.902], [6.788, 9.39, 11.09], [1.36, 10.481, 8.107], [1.685, 6.778, 5.708], [3.514, 2.294, 10.202], [6.407, 9.365, 9.51], [2.16, 1.695, 12.829], [8.206, 0.493, 6.192], [6.148, 6.028, 7.639], [5.336, 0.772, 14.686], [6.993, 0.261, 7.287], [10.014, 2.578, 13.176], [2.601, 7.839, 11.064], [1.627, 2.932, 8.236], [8.802, 3.104, 6.715], [10.125, 9.265, 9.962], [5.395, 8.51, 7.22], [6.852, 3.969, 9.141], [8.558, 3.157, 10.603], [3.642, 6.781, 10.375], [9.749, 0.4, 6.706], [2.838, 5.842, 6.362], [2.04, 3.046, 9.8], [8.647, 4.827, 10.678], [7.526, 5.325, 11.731], [6.639, 9.308, 7.955], [1.596, 1.596, 6.016], [0.696, 1.95, 12.247], [2.412, 4.269, 6.076], [7.334, 7.912, 11.497], [5.085, 1.746, 13.372], [9.667, 7.594, 5.713], [8.064, 9.692, 5.197], [3.332, 5.521, 9.406], [0.899, 9.18, 8.957], [7.376, 5.182, 8.207], [8.502, 5.704, 9.27], [6.938, 0.531, 14.766], [4.52, 4.42, 9.307], [4.346, 6.804, 21.809], [4.016, 8.554, 23.62], [2.868, 10.304, 23.194], [6.825, 5.054, 23.574], [8.314, 5.25, 18.969], [9.269, 8.557, 23.617], [6.868, 10.308, 21.614], [4.5, 4.196, 13.913], [0.204, 1.554, 22.088], [0.014, 5.95, 13.616], [5.46, 5.053, 22.095], [3.314, 6.475, 18.687], [2.87, 3.304, 23.192], [1.573, 5.06, 23.57], [8.07, 8.561, 18.638], [6.874, 6.798, 21.612], [5.142, 10.281, 18.135], [4.346, 8.309, 18.168], [4.344, 3.304, 21.801], [4.342, 10.307, 21.809], [9.595, 6.808, 21.804], [1.571, 1.554, 23.56], [9.268, 5.06, 23.62], [1.358, 10.32, 19.49], [0.3, 1.538, 19.992], [8.124, 6.804, 23.197], [5.459, 1.556, 22.099], [9.266, 1.55, 23.616], [8.122, 3.305, 23.202], [3.616, 8.597, 16.371], [1.618, 3.308, 21.608], [1.561, 3.118, 19.506], [4.197, 1.719, 17.983], [6.874, 3.305, 21.616], [3.473, 4.655, 16.37], [9.594, 3.308, 21.812], [0.836, 3.918, 15.233], [0.674, 2.2, 16.095], [9.588, 10.304, 21.799], [6.827, 8.554, 23.566], [9.727, 5.105, 17.56], [1.618, 10.301, 21.607], [1.623, 6.804, 21.607], [2.696, 4.736, 14.467], [6.969, 6.785, 19.422], [4.013, 1.559, 23.62], [1.58, 6.976, 19.536], [2.87, 6.803, 23.195], [5.783, 5.117, 19.922], [1.924, 9.774, 15.955], [4.498, 4.992, 17.91], [2.783, 1.234, 19.406], [0.773, 5.038, 19.914], [0.856, 8.284, 15.36], [0.209, 5.058, 22.093], [5.746, 8.466, 19.92], [1.575, 8.556, 23.564], [0.388, 3.348, 17.856], [3.389, 3.534, 18.814], [8.122, 10.304, 23.196], [6.824, 1.558, 23.575], [6.733, 10.416, 19.34], [0.349, 8.586, 20.058], [4.015, 5.05, 23.615], [0.208, 8.558, 22.089], [5.456, 8.556, 22.096], [8.897, 9.18, 15.531], [5.654, 1.576, 19.965], [2.749, 8.833, 19.238], [7.677, 1.364, 18.36], [9.248, 6.646, 16.241], [2.446, 1.259, 16.839], [0.571, 9.856, 17.6], [2.115, 4.652, 10.013], [7.248, 2.32, 16.262], [9.69, 7.602, 14.412], [3.696, 0.394, 12.211], [1.298, 7.019, 11.538], [9.597, 8.426, 17.275], [8.521, 4.14, 16.335], [9.076, 4.28, 14.206], [0.801, 0.514, 14.886], [0.267, 6.897, 18.074], [7.07, 3.29, 19.453], [4.221, 7.972, 14.043], [5.756, 6.766, 17.812], [8.055, 6.581, 13.836], [4.131, 10.208, 14.363], [5.785, 3.333, 17.756], [5.581, 9.947, 11.921], [9.165, 0.396, 14.18], [1.846, 4.513, 12.594], [9.258, 1.752, 15.796]]}, "run_times": ["melt and quench of 2 cells with the learned potential PET-MAD, 64 runs (165 atoms): 3,863 to 7,156 s each on 4 vCPUs (AMD EPYC).", "r²SCAN relaxation, 128 runs (165 atoms): 141 to 1,082 s each on 16 vCPUs (AMD EPYC, Intel Xeon).", "HSE06 single point, 4 runs (165 atoms): 471 to 678 s each on 16 vCPUs (AMD EPYC)."]}